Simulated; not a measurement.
{"formula": "Ta3Al3C", "space_group": "Fd-3m", "property": "Bader charges", "method": {"name": "r²SCAN, with Bader's analysis of the density", "program": "our DFT code", "known_error": "In our tests on over 100 crystals, our DFT code's and VASP's mean charges of an element differed by 0.01 e in the median, and by about 0.3 e at most, in perchlorates, where our DFT code's match a calculation with all the electrons."}, "notes": ["Sites are numbered by element in the order of the structure's list, and are given only where an element's atoms differ by 0.05 e or more.", "A Bader charge is not an oxidation state: in a salt it's usually smaller, and in an alloy it also counts how the atoms share the space.", "Our own script averages the atoms' charges, and gives any maximum of the density on a bond between two like atoms of a non-metal or metalloid to those atoms.", "Electrons between the atoms, as in an electride, count as an atom's unless the density has a maximum there.", "The values leave out spin–orbit coupling."], "values": {"mean_charges_e": {"Ta": 0.82, "Al": -0.16, "C": -2.0}, "charges_of_unlike_sites_e": {"Al1": 0.14, "Al2": -0.3}, "mean_basin_volumes_Å3": {"Ta": 15.7, "Al": 14.2, "C": 11.3}}, "structure": {"origin_choice": 2, "cell": {"a": 11.737}, "sites": [["Ta", "48f", 0.4351, 0.125, 0.125], ["Al", "16c", 0, 0, 0], ["Al", "32e", 0.2123, 0.2123, 0.2123], ["C", "16d", 0.5, 0.5, 0.5]], "relaxed_in": "r²SCAN", "starting_structure": "a calculated one from the Alexandria database"}, "ground_state": {"method": "r²SCAN", "program": "our DFT code", "energy_above_hull_meV_per_atom": 49, "magnetic_order": "none"}, "run_times": {"this_property": ["Our DFT code, r²SCAN single point with Bader charges (28 atoms, 6×6×6 k-mesh): 2.1 min on 4 vCPUs (AMD EPYC)."]}}